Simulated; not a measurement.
{"formula": "Ba8Sn4S15", "space_group": "Pca2_1", "property": "a calculation that gave no result", "of": "relaxed structure and ground state", "method": {"name": "MS2", "program": "VASP 6.6.1", "in_general": "The crystal is relaxed with density functional theory in VASP, a plane-wave PAW code, using MS2, a meta-GGA functional, with spin. DFT starts from a learned potential's guess (PET-MAD or PET-OMat) where that lies near the starting structure, and from the starting structure too where the guess goes far. A few collinear magnetic orders are tried wherever a moment survives, and the relaxation keeps the starting symmetry unless such an order lowers it. All this is at 0 K, for perfectly ordered crystals, without zero-point energy, spin–orbit coupling, a Hubbard U or long-range dispersion forces. VASP gives the energies, forces and stresses, and our own optimiser moves the atoms and the cell, with the stress corrected for the finite cutoff. In our tests, runs on one structure settled in states up to 0.17 eV per atom apart, and volumes were up to 8% too small."}, "notes": ["Its times may leave out other runs that it had begun."], "structure": {"relaxed_in": null, "starting_structure": "a measured one from the Crystallography Open Database", "before_relaxation": {"space_group": "Pca2_1", "cell": {"a": 28.715, "b": 8.508, "c": 25.367}, "sites": [["Ba", "4a", 0.0126, 0.155, 0], ["Ba", "4a", 0.0182, 0.5545, 0.1428], ["Ba", "4a", 0.0201, 0.0617, 0.3128], ["Ba", "4a", 0.0239, 0.3533, 0.4631], ["Ba", "4a", 0.1069, 0.7438, 0.3759], ["Ba", "4a", 0.1172, 0.7947, 0.7213], ["Ba", "4a", 0.1237, 0.4208, 0.9069], ["Ba", "4a", 0.1281, 0.292, 0.7212], ["Ba", "4a", 0.1313, 0.9082, 0.1941], ["Ba", "4a", 0.1314, 0.9448, 0.5412], ["Ba", "4a", 0.1374, 0.394, 0.2546], ["Ba", "4a", 0.1377, 0.7536, 0.0368], ["Ba", "4a", 0.2237, 0.5648, 0.4554], ["Ba", "4a", 0.225, 0.084, 0.9904], ["Ba", "4a", 0.242, 0.4481, 0.1246], ["Ba", "4a", 0.248, 0.9487, 0.3218], ["Sn", "4a", 0.0038, 0.0591, 0.1528], ["Sn", "4a", 0.0069, 0.5638, 0.306], ["Sn", "4a", 0.1179, 0.3267, 0.0725], ["Sn", "4a", 0.122, 0.9118, 0.8902], ["Sn", "4a", 0.1266, 0.4293, 0.5622], ["Sn", "4a", 0.1437, 0.1656, 0.403], ["Sn", "4a", 0.2374, 0.4333, 0.8101], ["Sn", "4a", 0.2435, 0.9207, 0.6379], ["S", "4a", 0.019, 0.2703, 0.8754], ["S", "4a", 0.0418, 0.0651, 0.7185], ["S", "4a", 0.0433, 0.7652, 0.6038], ["S", "4a", 0.0449, 0.5318, 0.7425], ["S", "4a", 0.049, 0.8962, 0.0959], ["S", "4a", 0.0572, 0.7427, 0.8804], ["S", "4a", 0.0585, 0.493, 0.0175], ["S", "4a", 0.0601, 0.207, 0.201], ["S", "4a", 0.0618, 0.3917, 0.348], ["S", "4a", 0.0639, 0.257, 0.5784], ["S", "4a", 0.0655, 0.0273, 0.4373], ["S", "4a", 0.0646, 0.71, 0.2578], ["S", "4a", 0.1063, 0.6027, 0.4906], ["S", "4a", 0.114, 0.0793, 0.9661], ["S", "4a", 0.1334, 0.5503, 0.1401], ["S", "4a", 0.1372, 0.0476, 0.3097], ["S", "4a", 0.143, 0.0451, 0.8121], ["S", "4a", 0.154, 0.5554, 0.6393], ["S", "4a", 0.1642, 0.5537, 0.7987], ["S", "4a", 0.1698, 0.037, 0.6505], ["S", "4a", 0.1839, 0.4257, 0.015], ["S", "4a", 0.1883, 0.7699, 0.9224], ["S", "4a", 0.1893, 0.9266, 0.4327], ["S", "4a", 0.1919, 0.2851, 0.5299], ["S", "4a", 0.1932, 0.0919, 0.1142], ["S", "4a", 0.199, 0.6047, 0.3312], ["S", "4a", 0.2326, 0.2789, 0.8884], ["S", "4a", 0.235, 0.7611, 0.2101], ["S", "4a", 0.2425, 0.7746, 0.5566], ["S", "4a", 0.2443, 0.267, 0.2382]]}}, "notes_on_the_results": {"notes": ["It was stopped before it finished."]}, "run_times": {"this_calculation": ["The learned potential PET-MAD, first guess at the structure, which DFT may not use (216 atoms): 28 s on 4 vCPUs (Intel Xeon).", "VASP, MS2 single point (216 atoms, 3 k-points, spin-polarised, light settings): 5.5 h on 32 vCPUs (AMD EPYC).", "The learned potential PET-OMat, finite-difference Hessian to precondition DFT's relaxation (216 atoms): 1.8 min on 4 vCPUs (Intel Xeon).", "VASP, MS2 relaxation, unfinished (216 atoms, 3 k-points): 5.0 h on 32 vCPUs (AMD EPYC).", "Together these used 336 vCPU-hours."]}}